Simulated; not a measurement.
{"material": "amorphous Ga₀.₉Zn₀.₁O₁.₄₅ on InGaAs₂", "family": "amorphous insulators on silicon, germanium and other cubic channels", "design": {"channel": "InGaAs2", "host": "Ga", "guest": "Zn", "share": 0.1, "nitrogen": 0}, "what": "one periodic stack of amorphous Ga₀.₉Zn₀.₁O₁.₄₅ and InGaAs₂(001), with two interfaces", "formula": "Ga88In24Zn7As40O115", "method": "A stack is periodic, with two abrupt interfaces on InGaAs₂(001), and has no native oxide, interlayer, hydrogen or fixed charge. Both of the channel's faces end in Ga and In. The insulator has just enough extra anions to take the electrons of the faces' cut bonds. The channel is an unstrained, ordered cell of eight atoms, and not a random alloy. The insulator was melted and quenched between the faces by the learned potential PET-MAD, with every mass set to 25 u, under restraints that keep the channel whole, its back bonds free of anions, the anions apart and the film unpolarised. Then r²SCAN relaxed it for up to about eight steps at one k-point, with the channel's inner planes held, and lined up the two sides by the potentials at their atoms. The insulator's edges are medians over 6 cells of the glass alone, which PET-MAD quenched and r²SCAN relaxed. They are from PBE0 with 1/ε∞ of exact exchange, in one snapshot of PET-MAD's zero-point and 300 K vibrations. The channel's edges are HSE06's at r²SCAN's lattice, with the valence edge raised as spin–orbit coupling raises r²SCAN's. The code is our DFT code, but for the channel's lattice and spin–orbit shift and the glass's ε∞, which are VASP's.", "check_against_measurements": {"summary": "This method failed its check, against internal photoemission from one group on 12 channels and photoemission from seven groups on silicon. Between channels, a change in the insulator's conduction edge over the channel's valence edge was 0.68 eV off (root mean square), where 0.5 was allowed and predicting no change gives 0.70. A change of insulator was 0.69 eV off for electrons, against 0.64, and 0.87 for holes, against 0.92. Without silica, both were about twice as far off as predicting no change. Against internal photoemission, the conduction edges of insulators other than silica lay 0.5 eV too low on silicon, on average, and 0.5 eV too high on germanium. Barriers for holes were 0.7 eV too high on average, and Al₂O₃'s and HfO₂'s on silicon 0.9 to 2.3 eV too high. Nine of the alloy channels weren't compared, SiGe among them. The channel's gap, which the barrier for electrons subtracts, is unchecked, as are the density, the permittivity and the bonds.", "properties": {}}, "caveats": ["The potential feels no long-range field, and it sets where the ions near the interface end up, and so the interface's dipole. Melting eight pairs again in r²SCAN moved their mean barriers by up to 0.7 eV, and the standard errors leave that out.", "A stack has a gap if r²SCAN gives it over 0.3 eV at its one k-point. The others are averaged in, and the mean is unsound if they are the majority.", "By our own rule, a cell is partly crystallised if its cations' strongest Bragg peak is over half a perfect crystal's. Glassy ones have 0.15 to 0.4 of it, and some lie between.", "The hybrid's gaps of these glasses can miss those of real films by about 2 eV either way. Silica's is 9.9 eV against a measured 8.9 (Afanas'ev and Stesmans, 2000)."], "this_stack": {"electron_barrier_ev": 0.437, "hole_barrier_ev": 3.581, "r2scan_gap_at_one_k_point_ev": 0.88}, "mean_of_all_stacks": {"electron_barrier_ev": 0.676, "hole_barrier_ev": 3.341, "percent_with_a_gap": 100.0}, "partly_crystallised": false, "strongest_bragg_peak_of_the_cations": 0.191, "mean_atom_of_the_channel_faces": {"bonds_to_insulator_anions": 2.562, "bonds_to_insulator_cations": 0.312, "bonds_along_the_face": 0.0, "share_with_under_four_bonds": 0.0}, "largest_force_left_ev_angstrom": 0.059, "quench_ps": 14.7, "structure_from_learned_potential": {"lattice_angstrom": [[11.782, 0.0, 0.0], [0.0, 11.782, 0.0], [0.0, 0.0, 33.415]], "sites_fractional": [["Ga", 0.0198, 0.0122, 0.426], ["In", 0.2275, 0.2446, 0.4402], ["Ga", 0.9913, 0.5511, 0.4392], ["In", 0.2604, 0.7319, 0.4571], ["Ga", 0.4678, 0.9881, 0.4434], ["In", 0.7971, 0.2852, 0.4523], ["Ga", 0.5418, 0.5492, 0.4324], ["In", 0.7796, 0.7697, 0.444], ["As", 0.1081, 0.3918, 0.3999], ["As", 0.382, 0.1329, 0.3991], ["As", 0.1405, 0.8654, 0.3976], ["As", 0.3872, 0.6427, 0.3965], ["As", 0.6274, 0.3749, 0.4028], ["As", 0.8884, 0.1477, 0.3963], ["As", 0.6176, 0.8845, 0.4029], ["As", 0.8839, 0.6495, 0.3883], ["Ga", 0.0066, 0.2618, 0.3523], ["In", 0.2559, 0.0029, 0.3525], ["Ga", 0.0137, 0.763, 0.3505], ["In", 0.2542, 0.5039, 0.3544], ["Ga", 0.5067, 0.2568, 0.3549], ["In", 0.7516, 0.0077, 0.3556], ["Ga", 0.5067, 0.7623, 0.3535], ["In", 0.7515, 0.5002, 0.3534], ["As", 0.1151, 0.125, 0.3085], ["As", 0.385, 0.375, 0.3085], ["As", 0.1151, 0.625, 0.3085], ["As", 0.385, 0.875, 0.3085], ["As", 0.6151, 0.125, 0.3085], ["As", 0.885, 0.375, 0.3085], ["As", 0.6151, 0.625, 0.3085], ["As", 0.885, 0.875, 0.3085], ["Ga", 0.0, 0.0, 0.2644], ["In", 0.25, 0.25, 0.2644], ["Ga", 0.0, 0.5, 0.2644], ["In", 0.25, 0.75, 0.2644], ["Ga", 0.5, 0.0, 0.2644], ["In", 0.75, 0.25, 0.2644], ["Ga", 0.5, 0.5, 0.2644], ["In", 0.75, 0.75, 0.2644], ["As", 0.1151, 0.375, 0.2204], ["As", 0.385, 0.125, 0.2204], ["As", 0.1151, 0.875, 0.2204], ["As", 0.385, 0.625, 0.2204], ["As", 0.6151, 0.375, 0.2204], ["As", 0.885, 0.125, 0.2204], ["As", 0.6151, 0.875, 0.2204], ["As", 0.885, 0.625, 0.2204], ["Ga", 0.0, 0.25, 0.1763], ["In", 0.25, 0.0, 0.1763], ["Ga", 0.0, 0.75, 0.1763], ["In", 0.25, 0.5, 0.1763], ["Ga", 0.5, 0.25, 0.1763], ["In", 0.75, 0.0, 0.1763], ["Ga", 0.5, 0.75, 0.1763], ["In", 0.75, 0.5, 0.1763], ["As", 0.1151, 0.125, 0.1322], ["As", 0.385, 0.375, 0.1322], ["As", 0.1151, 0.625, 0.1322], ["As", 0.385, 0.875, 0.1322], ["As", 0.6151, 0.125, 0.1322], ["As", 0.885, 0.375, 0.1322], ["As", 0.6151, 0.625, 0.1322], ["As", 0.885, 0.875, 0.1322], ["Ga", 0.9951, 0.997, 0.0874], ["In", 0.2489, 0.2518, 0.0891], ["Ga", 0.999, 0.5021, 0.085], ["In", 0.2514, 0.7462, 0.0863], ["Ga", 0.5005, 0.9967, 0.0886], ["In", 0.7519, 0.2516, 0.0877], ["Ga", 0.504, 0.4977, 0.0863], ["In", 0.7465, 0.7533, 0.0853], ["As", 0.1277, 0.3795, 0.0421], ["As", 0.37, 0.1099, 0.0481], ["As", 0.1094, 0.8713, 0.0425], ["As", 0.3817, 0.6186, 0.0411], ["As", 0.6267, 0.379, 0.0429], ["As", 0.8859, 0.1222, 0.0414], ["As", 0.6167, 0.8882, 0.0404], ["As", 0.8873, 0.6352, 0.0394], ["Ga", 0.0386, 0.2245, 0.0043], ["In", 0.2307, 0.9985, 0.9971], ["Ga", 0.0247, 0.7468, 0.9906], ["In", 0.273, 0.4768, 0.9885], ["Ga", 0.4911, 0.2385, 0.0126], ["In", 0.7183, 0.0521, 0.9924], ["Ga", 0.4745, 0.7728, 0.002], ["In", 0.7623, 0.5247, 0.9886], ["O", 0.5496, 0.0893, 0.7862], ["O", 0.8236, 0.3398, 0.676], ["O", 0.9796, 0.977, 0.8039], ["O", 0.6015, 0.6442, 0.6227], ["O", 0.7263, 0.8524, 0.8029], ["Ga", 0.0339, 0.6455, 0.5177], ["O", 0.1021, 0.6337, 0.5706], ["O", 0.2222, 0.2518, 0.887], ["O", 0.8895, 0.4642, 0.9441], ["O", 0.6477, 0.4519, 0.9505], ["Ga", 0.7587, 0.4286, 0.7164], ["O", 0.0852, 0.2049, 0.8124], ["O", 0.9805, 0.6099, 0.8028], ["Ga", 0.5665, 0.174, 0.5175], ["Ga", 0.2054, 0.7316, 0.735], ["Ga", 0.7449, 0.99, 0.6904], ["Ga", 0.4862, 0.8763, 0.8679], ["O", 0.9518, 0.5058, 0.5309], ["Ga", 0.5798, 0.3676, 0.5727], ["Ga", 0.0382, 0.5205, 0.9401], ["O", 0.6384, 0.112, 0.8814], ["O", 0.714, 0.4275, 0.5924], ["Ga", 0.6246, 0.966, 0.7616], ["Ga", 0.5231, 0.1208, 0.9215], ["O", 0.4023, 0.4612, 0.8032], ["Ga", 0.4926, 0.0578, 0.6632], ["Ga", 0.0254, 0.6139, 0.6214], ["O", 0.1457, 0.1389, 0.9723], ["Ga", 0.0848, 0.882, 0.6415], ["Ga", 0.8633, 0.798, 0.6302], ["Ga", 0.8638, 0.303, 0.9245], ["O", 0.3432, 0.0768, 0.6423], ["Ga", 0.3293, 0.5878, 0.8265], ["O", 0.3493, 0.6527, 0.6044], ["O", 0.3631, 0.9808, 0.7378], ["O", 0.7602, 0.6715, 0.943], ["Ga", 0.8622, 0.896, 0.7771], ["O", 0.9452, 0.044, 0.5254], ["Ga", 0.0737, 0.6614, 0.8449], ["O", 0.7742, 0.996, 0.7456], ["O", 0.9547, 0.2242, 0.7449], ["O", 0.1084, 0.9932, 0.6787], ["Zn", 0.352, 0.8193, 0.6186], ["O", 0.9164, 0.7939, 0.7424], ["Ga", 0.575, 0.6381, 0.5136], ["O", 0.3392, 0.1951, 0.8076], ["Ga", 0.8456, 0.2525, 0.7849], ["Ga", 0.207, 0.9705, 0.722], ["O", 0.8241, 0.151, 0.8239], ["O", 0.2439, 0.0092, 0.8197], ["O", 0.884, 0.2726, 0.5126], ["O", 0.319, 0.3154, 0.4895], ["Ga", 0.4125, 0.84, 0.7107], ["Ga", 0.2716, 0.053, 0.588], ["O", 0.6227, 0.8036, 0.8765], ["O", 0.0393, 0.8095, 0.5243], ["O", 0.0274, 0.6063, 0.893], ["Ga", 0.7029, 0.7256, 0.8346], ["Ga", 0.111, 0.2295, 0.7567], ["Ga", 0.3435, 0.3318, 0.7794], ["Zn", 0.8948, 0.7009, 0.9093], ["O", 0.8055, 0.6418, 0.8639], ["Ga", 0.7677, 0.044, 0.9054], ["O", 0.672, 0.5853, 0.8054], ["Ga", 0.9032, 0.214, 0.6931], ["O", 0.1992, 0.6493, 0.8092], ["O", 0.2878, 0.4626, 0.5465], ["Ga", 0.4309, 0.9056, 0.522], ["O", 0.1894, 0.9256, 0.935], ["O", 0.7832, 0.8337, 0.5048], ["O", 0.9189, 0.9144, 0.4505], ["O", 0.405, 0.5258, 0.948], ["Ga", 0.816, 0.1389, 0.531], ["Ga", 0.0982, 0.1953, 0.9203], ["O", 0.474, 0.8388, 0.6581], ["O", 0.1978, 0.3643, 0.7607], ["Ga", 0.9517, 0.0858, 0.8461], ["O", 0.822, 0.17, 0.59], ["O", 0.9836, 0.3499, 0.5973], ["O", 0.1214, 0.6072, 0.4715], ["Ga", 0.6409, 0.273, 0.873], ["O", 0.239, 0.2914, 0.6477], ["Ga", 0.6199, 0.8143, 0.6371], ["O", 0.2677, 0.7396, 0.5256], ["O", 0.4536, 0.5614, 0.4806], ["Ga", 0.4749, 0.5624, 0.6062], ["O", 0.4661, 0.6647, 0.8234], ["Ga", 0.2127, 0.1505, 0.843], ["O", 0.9059, 0.3831, 0.8073], ["Ga", 0.924, 0.8978, 0.5044], ["O", 0.7923, 0.1615, 0.9414], ["O", 0.527, 0.7299, 0.9508], ["Ga", 0.8192, 0.5459, 0.4999], ["Ga", 0.1217, 0.9104, 0.8119], ["O", 0.6557, 0.6277, 0.4629], ["Ga", 0.1723, 0.8542, 0.5485], ["O", 0.1558, 0.8651, 0.7607], ["O", 0.5491, 0.8342, 0.7445], ["O", 0.9734, 0.2517, 0.8827], ["O", 0.761, 0.3608, 0.8863], ["Zn", 0.7178, 0.5254, 0.9008], ["O", 0.5503, 0.7954, 0.5285], ["Ga", 0.2549, 0.3042, 0.5401], ["O", 0.4653, 0.4018, 0.6123], ["O", 0.9504, 0.9204, 0.612], ["O", 0.5878, 0.2044, 0.5738], ["O", 0.7015, 0.9394, 0.9412], ["Zn", 0.8278, 0.3312, 0.6174], ["Ga", 0.3868, 0.0421, 0.7902], ["O", 0.1294, 0.1023, 0.6096], ["O", 0.7503, 0.8423, 0.6688], ["O", 0.1969, 0.8604, 0.6033], ["Ga", 0.3342, 0.8789, 0.9287], ["O", 0.4521, 0.9044, 0.8154], ["O", 0.1116, 0.1093, 0.4606], ["Ga", 0.6816, 0.0955, 0.5967], ["Ga", 0.0943, 0.3598, 0.6384], ["O", 0.1668, 0.4288, 0.9368], ["Ga", 0.0875, 0.107, 0.5152], ["Ga", 0.1724, 0.1416, 0.6639], ["Ga", 0.0193, 0.3363, 0.8401], ["Ga", 0.6871, 0.864, 0.545], ["O", 0.5106, 0.2783, 0.9068], ["O", 0.7045, 0.1729, 0.491], ["O", 0.0867, 0.8212, 0.8565], ["Ga", 0.2271, 0.4166, 0.8865], ["O", 0.5944, 0.0319, 0.7049], ["O", 0.4032, 0.3317, 0.981], ["O", 0.8439, 0.0904, 0.6673], ["O", 0.6055, 0.9995, 0.6283], ["O", 0.3323, 0.2076, 0.5737], ["Ga", 0.2556, 0.613, 0.5624], ["O", 0.4922, 0.046, 0.4978], ["O", 0.5545, 0.5379, 0.8812], ["Ga", 0.5882, 0.2414, 0.7797], ["O", 0.6152, 0.4528, 0.6977], ["O", 0.1944, 0.0094, 0.5367], ["Ga", 0.3775, 0.266, 0.6245], ["O", 0.5933, 0.3358, 0.8242], ["O", 0.8478, 0.5315, 0.741], ["O", 0.3661, 0.8758, 0.982], ["O", 0.3847, 0.9387, 0.5727], ["O", 0.1014, 0.6163, 0.9775], ["O", 0.0389, 0.2368, 0.6675], ["Ga", 0.6623, 0.7882, 0.9322], ["O", 0.5141, 0.5329, 0.5527], ["O", 0.5336, 0.3344, 0.519], ["Zn", 0.9572, 0.0848, 0.6157], ["O", 0.0928, 0.0671, 0.88], ["Ga", 0.9529, 0.6487, 0.7469], ["O", 0.1045, 0.6151, 0.733], ["O", 0.3755, 0.879, 0.4705], ["Ga", 0.5329, 0.3296, 0.6974], ["Zn", 0.1267, 0.5101, 0.7803], ["O", 0.1346, 0.4383, 0.8415], ["O", 0.0122, 0.7457, 0.6522], ["O", 0.9094, 0.6621, 0.4793], ["Zn", 0.8311, 0.531, 0.8095], ["O", 0.8596, 0.453, 0.4572], ["O", 0.8659, 0.6377, 0.6132], ["O", 0.4687, 0.2925, 0.7459], ["O", 0.4381, 0.9916, 0.9043], ["O", 0.8956, 0.9808, 0.8845], ["O", 0.1053, 0.5077, 0.6463], ["O", 0.3802, 0.7722, 0.8913], ["O", 0.3615, 0.7182, 0.7462], ["O", 0.7239, 0.8064, 0.5939], ["O", 0.7209, 0.2908, 0.7526], ["Ga", 0.442, 0.6267, 0.9085], ["Ga", 0.9815, 0.3566, 0.5428], ["Ga", 0.729, 0.5885, 0.5931], ["O", 0.3175, 0.5426, 0.8782], ["O", 0.5609, 0.1337, 0.9749], ["Ga", 0.5025, 0.4012, 0.9448], ["Ga", 0.4155, 0.4381, 0.5104], ["O", 0.1091, 0.2603, 0.5305], ["O", 0.497, 0.2244, 0.6604], ["O", 0.7056, 0.0193, 0.5486], ["O", 0.7213, 0.6063, 0.5373], ["Ga", 0.4628, 0.7695, 0.7847], ["O", 0.1948, 0.1366, 0.7243], ["Ga", 0.0536, 0.9132, 0.9045], ["O", 0.9772, 0.8154, 0.9414], ["O", 0.2565, 0.8267, 0.6912], ["O", 0.9946, 0.2721, 0.9548], ["Ga", 0.5506, 0.5033, 0.8262]]}, "structure_after_r2scan": {"lattice_angstrom": [[11.782, 0.0, 0.0], [0.0, 11.782, 0.0], [0.0, 0.0, 33.415]], "sites_fractional": [["Ga", 0.0149, 0.0069, 0.4264], ["In", 0.2218, 0.2377, 0.4393], ["Ga", 0.9866, 0.5438, 0.4391], ["In", 0.2527, 0.726, 0.4558], ["Ga", 0.461, 0.9822, 0.444], ["In", 0.7923, 0.2787, 0.452], ["Ga", 0.5403, 0.542, 0.4325], ["In", 0.7781, 0.7699, 0.4432], ["As", 0.1046, 0.3874, 0.4], ["As", 0.3805, 0.1296, 0.3997], ["As", 0.1365, 0.8613, 0.3982], ["As", 0.3867, 0.6392, 0.3969], ["As", 0.6238, 0.3694, 0.403], ["As", 0.8854, 0.143, 0.3963], ["As", 0.612, 0.8803, 0.4036], ["As", 0.8814, 0.646, 0.3883], ["Ga", 0.0039, 0.2584, 0.352], ["In", 0.2539, 0.0, 0.3529], ["Ga", 0.0109, 0.7599, 0.3503], ["In", 0.2521, 0.501, 0.3546], ["Ga", 0.504, 0.2541, 0.3543], ["In", 0.7479, 0.0036, 0.3557], ["Ga", 0.5043, 0.7598, 0.3532], ["In", 0.7486, 0.4969, 0.3535], ["As", 0.1151, 0.125, 0.3085], ["As", 0.385, 0.375, 0.3085], ["As", 0.1151, 0.625, 0.3085], ["As", 0.385, 0.875, 0.3085], ["As", 0.6151, 0.125, 0.3085], ["As", 0.885, 0.375, 0.3085], ["As", 0.6151, 0.625, 0.3085], ["As", 0.885, 0.875, 0.3085], ["Ga", 0.0, 0.0, 0.2644], ["In", 0.25, 0.25, 0.2644], ["Ga", 0.0, 0.5, 0.2644], ["In", 0.25, 0.75, 0.2644], ["Ga", 0.5, 0.0, 0.2644], ["In", 0.75, 0.25, 0.2644], ["Ga", 0.5, 0.5, 0.2644], ["In", 0.75, 0.75, 0.2644], ["As", 0.1151, 0.375, 0.2204], ["As", 0.385, 0.125, 0.2204], ["As", 0.1151, 0.875, 0.2204], ["As", 0.385, 0.625, 0.2204], ["As", 0.6151, 0.375, 0.2204], ["As", 0.885, 0.125, 0.2204], ["As", 0.6151, 0.875, 0.2204], ["As", 0.885, 0.625, 0.2204], ["Ga", 0.0, 0.25, 0.1763], ["In", 0.25, 0.0, 0.1763], ["Ga", 0.0, 0.75, 0.1763], ["In", 0.25, 0.5, 0.1763], ["Ga", 0.5, 0.25, 0.1763], ["In", 0.75, 0.0, 0.1763], ["Ga", 0.5, 0.75, 0.1763], ["In", 0.75, 0.5, 0.1763], ["As", 0.1151, 0.125, 0.1322], ["As", 0.385, 0.375, 0.1322], ["As", 0.1151, 0.625, 0.1322], ["As", 0.385, 0.875, 0.1322], ["As", 0.6151, 0.125, 0.1322], ["As", 0.885, 0.375, 0.1322], ["As", 0.6151, 0.625, 0.1322], ["As", 0.885, 0.875, 0.1322], ["Ga", 0.996, 0.9953, 0.0875], ["In", 0.2505, 0.2497, 0.0891], ["Ga", 1.0, 0.4994, 0.0851], ["In", 0.2534, 0.7433, 0.0864], ["Ga", 0.5011, 0.9949, 0.089], ["In", 0.7544, 0.2486, 0.0876], ["Ga", 0.5052, 0.495, 0.0866], ["In", 0.7487, 0.751, 0.0856], ["As", 0.1255, 0.3733, 0.0418], ["As", 0.3671, 0.1021, 0.0486], ["As", 0.1049, 0.8622, 0.0431], ["As", 0.3811, 0.6118, 0.0414], ["As", 0.6239, 0.3718, 0.0426], ["As", 0.8852, 0.1162, 0.0413], ["As", 0.615, 0.8819, 0.0411], ["As", 0.8848, 0.6277, 0.0392], ["Ga", 0.0392, 0.2151, 0.0044], ["In", 0.2296, 0.987, 0.9982], ["Ga", 0.0211, 0.7348, 0.9912], ["In", 0.2717, 0.4673, 0.9895], ["Ga", 0.4891, 0.2279, 0.0129], ["In", 0.7158, 0.0415, 0.9936], ["Ga", 0.4736, 0.7652, 0.0029], ["In", 0.7588, 0.511, 0.9896], ["O", 0.5426, 0.0735, 0.7875], ["O", 0.8149, 0.3272, 0.676], ["O", 0.971, 0.96, 0.8032], ["O", 0.5954, 0.6279, 0.6239], ["O", 0.7198, 0.8365, 0.8025], ["Ga", 0.0231, 0.6363, 0.5179], ["O", 0.0935, 0.6183, 0.5709], ["O", 0.216, 0.2359, 0.8869], ["O", 0.8872, 0.4503, 0.9455], ["O", 0.6445, 0.438, 0.9509], ["Ga", 0.7516, 0.4148, 0.7169], ["O", 0.0791, 0.1885, 0.8121], ["O", 0.9765, 0.5926, 0.8034], ["Ga", 0.5584, 0.1666, 0.5174], ["Ga", 0.199, 0.7167, 0.7335], ["Ga", 0.7253, 0.9806, 0.6874], ["Ga", 0.4826, 0.8611, 0.8683], ["O", 0.9372, 0.4997, 0.5303], ["Ga", 0.5695, 0.3594, 0.5723], ["Ga", 0.0359, 0.5066, 0.9413], ["O", 0.6366, 0.0983, 0.8826], ["O", 0.7043, 0.4158, 0.5927], ["Ga", 0.6166, 0.952, 0.7613], ["Ga", 0.5201, 0.1075, 0.9221], ["O", 0.3977, 0.4444, 0.8044], ["Ga", 0.4822, 0.0531, 0.6641], ["Ga", 0.0151, 0.6037, 0.6212], ["O", 0.1436, 0.1258, 0.9726], ["Ga", 0.0745, 0.8726, 0.6397], ["Ga", 0.8526, 0.7889, 0.6303], ["Ga", 0.8611, 0.2894, 0.9249], ["O", 0.3334, 0.0615, 0.6431], ["Ga", 0.3258, 0.5713, 0.8279], ["O", 0.3409, 0.645, 0.6042], ["O", 0.3546, 0.966, 0.738], ["O", 0.7568, 0.6574, 0.9434], ["Ga", 0.8529, 0.8813, 0.7753], ["O", 0.9386, 0.0364, 0.5264], ["Ga", 0.0685, 0.6455, 0.8455], ["O", 0.7642, 0.9789, 0.7435], ["O", 0.9498, 0.2127, 0.7442], ["O", 0.1003, 0.9787, 0.6786], ["Zn", 0.3422, 0.8118, 0.6192], ["O", 0.9116, 0.7758, 0.7431], ["Ga", 0.5684, 0.63, 0.5139], ["O", 0.3323, 0.1778, 0.8083], ["Ga", 0.8407, 0.238, 0.7846], ["Ga", 0.1997, 0.9556, 0.7212], ["O", 0.8185, 0.1351, 0.823], ["O", 0.2348, 0.9924, 0.8187], ["O", 0.8791, 0.2624, 0.5119], ["O", 0.3109, 0.3087, 0.4894], ["Ga", 0.4067, 0.8266, 0.7105], ["Ga", 0.2657, 0.0457, 0.5875], ["O", 0.6191, 0.7886, 0.8768], ["O", 0.0294, 0.8, 0.5269], ["O", 0.0244, 0.5919, 0.894], ["Ga", 0.6983, 0.7106, 0.8348], ["Ga", 0.1056, 0.2152, 0.7568], ["Ga", 0.3383, 0.3154, 0.7809], ["Zn", 0.8916, 0.6865, 0.9099], ["O", 0.8027, 0.6287, 0.864], ["Ga", 0.7653, 0.0301, 0.9068], ["O", 0.6681, 0.5686, 0.8064], ["Ga", 0.8937, 0.2004, 0.693], ["O", 0.1954, 0.632, 0.8108], ["O", 0.2826, 0.456, 0.5465], ["Ga", 0.423, 0.8974, 0.5219], ["O", 0.1869, 0.911, 0.9349], ["O", 0.7755, 0.8293, 0.5053], ["O", 0.9156, 0.9081, 0.4517], ["O", 0.405, 0.516, 0.9496], ["Ga", 0.8083, 0.1303, 0.5305], ["Ga", 0.094, 0.1786, 0.9206], ["O", 0.4688, 0.8263, 0.6577], ["O", 0.1934, 0.3488, 0.7617], ["Ga", 0.9442, 0.0682, 0.8457], ["O", 0.8143, 0.1629, 0.5896], ["O", 0.974, 0.3425, 0.5963], ["O", 0.1142, 0.6007, 0.4724], ["Ga", 0.6384, 0.2587, 0.8739], ["O", 0.2268, 0.2813, 0.6482], ["Ga", 0.6118, 0.7881, 0.6385], ["O", 0.2603, 0.7326, 0.5256], ["O", 0.4507, 0.554, 0.4805], ["Ga", 0.4652, 0.554, 0.6058], ["O", 0.4616, 0.649, 0.823], ["Ga", 0.2051, 0.1325, 0.8433], ["O", 0.9001, 0.367, 0.8079], ["Ga", 0.9178, 0.8897, 0.5055], ["O", 0.7904, 0.1487, 0.9423], ["O", 0.5249, 0.7199, 0.9517], ["Ga", 0.8046, 0.5451, 0.4965], ["Ga", 0.1132, 0.8933, 0.8107], ["O", 0.6568, 0.6153, 0.4644], ["Ga", 0.1656, 0.8475, 0.5478], ["O", 0.1484, 0.8492, 0.7596], ["O", 0.5407, 0.8201, 0.7449], ["O", 0.9676, 0.2338, 0.8826], ["O", 0.7581, 0.3476, 0.8868], ["Zn", 0.7142, 0.5119, 0.902], ["O", 0.5413, 0.7863, 0.529], ["Ga", 0.247, 0.2987, 0.5399], ["O", 0.4553, 0.3944, 0.6126], ["O", 0.9384, 0.9124, 0.6124], ["O", 0.5772, 0.1967, 0.5742], ["O", 0.7015, 0.9253, 0.9425], ["Zn", 0.8196, 0.3214, 0.6171], ["Ga", 0.3792, 0.0249, 0.7907], ["O", 0.1227, 0.087, 0.6097], ["O", 0.739, 0.8278, 0.6696], ["O", 0.1874, 0.8473, 0.6026], ["Ga", 0.3326, 0.8661, 0.9294], ["O", 0.4427, 0.888, 0.8162], ["O", 0.1059, 0.1047, 0.4609], ["Ga", 0.6734, 0.0899, 0.5968], ["Ga", 0.0821, 0.348, 0.638], ["O", 0.165, 0.4163, 0.9375], ["Ga", 0.0796, 0.1016, 0.5151], ["Ga", 0.1631, 0.128, 0.6635], ["Ga", 0.0138, 0.3191, 0.8404], ["Ga", 0.6781, 0.8561, 0.5453], ["O", 0.5081, 0.2649, 0.9074], ["O", 0.6965, 0.1667, 0.4915], ["O", 0.081, 0.8055, 0.856], ["Ga", 0.222, 0.4002, 0.8871], ["O", 0.5787, 0.0229, 0.707], ["O", 0.4002, 0.3208, 0.9816], ["O", 0.832, 0.0788, 0.6674], ["O", 0.6064, 0.0026, 0.6331], ["O", 0.3225, 0.2017, 0.5747], ["Ga", 0.2473, 0.6065, 0.5618], ["O", 0.4839, 0.0387, 0.4986], ["O", 0.5511, 0.5247, 0.8816], ["Ga", 0.583, 0.2249, 0.7807], ["O", 0.6075, 0.4415, 0.6994], ["O", 0.1869, 0.0025, 0.5365], ["Ga", 0.366, 0.2638, 0.6247], ["O", 0.5891, 0.3199, 0.8249], ["O", 0.8425, 0.5148, 0.7416], ["O", 0.3646, 0.8668, 0.9827], ["O", 0.377, 0.9306, 0.5729], ["O", 0.0982, 0.604, 0.9785], ["O", 0.0261, 0.22, 0.6648], ["Ga", 0.6601, 0.7757, 0.9329], ["O", 0.508, 0.5239, 0.5531], ["O", 0.5243, 0.3258, 0.5188], ["Zn", 0.9474, 0.077, 0.6153], ["O", 0.0886, 0.0509, 0.8796], ["Ga", 0.9479, 0.6309, 0.7477], ["O", 0.1, 0.5989, 0.7337], ["O", 0.3686, 0.8721, 0.4705], ["Ga", 0.5232, 0.3201, 0.699], ["Zn", 0.1238, 0.4947, 0.7813], ["O", 0.1283, 0.4217, 0.8424], ["O", 0.0035, 0.7363, 0.6516], ["O", 0.9019, 0.6589, 0.4795], ["Zn", 0.8266, 0.5151, 0.8111], ["O", 0.8552, 0.4472, 0.4564], ["O", 0.8554, 0.6285, 0.6137], ["O", 0.4634, 0.2786, 0.7474], ["O", 0.4365, 0.9771, 0.9046], ["O", 0.8917, 0.9667, 0.8851], ["O", 0.0866, 0.4954, 0.6484], ["O", 0.3773, 0.7574, 0.8923], ["O", 0.354, 0.7041, 0.746], ["O", 0.7116, 0.7995, 0.5947], ["O", 0.7146, 0.2753, 0.7529], ["Ga", 0.4403, 0.6138, 0.9095], ["Ga", 0.9717, 0.3519, 0.5415], ["Ga", 0.7224, 0.5745, 0.5925], ["O", 0.3157, 0.5237, 0.8792], ["O", 0.5578, 0.1211, 0.9755], ["Ga", 0.4991, 0.3887, 0.9452], ["Ga", 0.4077, 0.4302, 0.5091], ["O", 0.1012, 0.254, 0.5317], ["O", 0.4802, 0.2181, 0.6619], ["O", 0.6959, 0.0115, 0.5495], ["O", 0.7138, 0.6002, 0.5379], ["Ga", 0.454, 0.7546, 0.7847], ["O", 0.1866, 0.1228, 0.7236], ["Ga", 0.0524, 0.8973, 0.9044], ["O", 0.9751, 0.8017, 0.9414], ["O", 0.252, 0.8128, 0.6903], ["O", 0.9929, 0.2589, 0.9546], ["Ga", 0.5467, 0.4867, 0.827]]}, "definitions": "The barrier for holes is the channel's valence edge less the insulator's, and that for electrons is the insulator's conduction edge less the channel's. By our own rule, the glass's valence edge passes over one filled level for every 20 anions, which in oxides usually puts it 0.2 to 0.7 eV under the highest, and with nitrogen can put it further. Its conduction edge passes over up to as many empty levels that are spread over fewer than ten atoms.", "run_times": ["r²SCAN and HSE06 on the channel's crystal in our DFT code (8 atoms): 279 s on 16 vCPUs (AMD EPYC).", "melt, quench and vibrations of the glass with PET-MAD, 6 runs (125 atoms): 3,439 to 6,053 s each on 4 vCPUs (AMD EPYC).", "r²SCAN relaxation of the glass in our DFT code, 6 runs (125 atoms): 181 to 2,548 s each on 16 vCPUs (AMD EPYC, Intel Xeon).", "levels of the glass in our DFT code, once with HSE06 and twice with dielectric-dependent PBE0, 6 runs (125 atoms): 420 to 865 s each on 16 vCPUs (AMD EPYC, Intel Xeon).", "melt and quench of the insulator on the channel with PET-MAD, 10 runs (274 atoms): 1,322 to 1,615 s each on 16 vCPUs (AMD EPYC).", "r²SCAN relaxation of the stack in our DFT code, 10 runs (274 atoms): 302 to 954 s each on 16 vCPUs (AMD EPYC, Intel Xeon)."]}